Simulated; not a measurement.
{"formula": "Sr4PBr5", "space_group": "C2/m", "property": "effective masses", "method": {"name": "r²SCAN+rVV10 without spin–orbit coupling or phonons, as the bare bands' conductivity masses, averaged over each edge's carriers at 300 K", "program": "The DFT code and BoltzTraP2 26.3.1", "known_error": "In our tests against HSE06 with spin–orbit coupling, r²SCAN's mean masses were 8% off for the electrons of 12 semiconductors and 13% off for the holes of nine, which were mostly too light."}, "notes": ["A carrier's mass is the harmonic mean over directions.", "The distance to the next band is the least at one k-point, among the states within 0.1 eV of the edge.", "Values are capped at 50 mₑ. A heavier mass is only rough, and the interpolation's noise can make it far too light.", "Coordinates of k are in the reciprocal axes of the conventional cell.", "The remaining notes are on the crystal's structure and ground state.", "The gap of a halide in r²SCAN+rVV10 is typically 25 to 35% too narrow, by our tests."], "values": {"electron_mass_mₑ": 0.53, "electron_masses_by_direction_mₑ": {"along b": 0.32, "along c": 0.42, "normal to the bc plane": 8.0}, "electron_density_of_states_mass_mₑ": 0.87, "effective_density_of_conduction_states_at_300_K_per_cm3": 2e+19, "conduction_bottom_at": "zone-boundary point k = (1, 0, 0)", "distance_to_the_next_conduction_band_eV": 0.47, "hole_mass_mₑ": 1.3, "hole_masses_by_direction_mₑ": {"along b": 0.47, "along c": 3.9, "normal to the bc plane": "over 50"}, "hole_density_of_states_mass_mₑ": 2.4, "effective_density_of_valence_states_at_300_K_per_cm3": 9.6e+19, "valence_top_at": "Γ", "distance_to_the_next_valence_band_eV": 0.28}, "structure": {"cell": {"a": 19.158, "b": 4.462, "c": 8.559, "beta": 108.11}, "sites": [["Sr", "4i", 0.1653, 0, 0.1195], ["Sr", "4i", 0.4973, 0, 0.7603], ["P", "2a", 0, 0, 0], ["Br", "2c", 0, 0, 0.5], ["Br", "4i", 0.3316, 0, 0.136], ["Br", "4i", 0.329, 0, 0.6382]], "relaxed_in": "r²SCAN+rVV10", "starting_structure": "a calculated one from the Open Quantum Materials Database"}, "ground_state": {"method": "r²SCAN+rVV10", "program": "dft", "energy_above_hull_meV_per_atom": 19, "magnetic_order": "none"}, "notes_on_the_results": {"notes": ["Holes, whose edge lies at Γ: 0.47 mₑ along b, 3.91 along c and 70 normal to the bc plane, with a harmonic mean of 1.26. Their density-of-states mass, with all bands and valleys, is 2.44 mₑ. At the edge's own wavevector, the next band lies 0.35 eV lower. Among the states within 0.1 eV of the edge, that vertical distance falls to about 0.28 eV."]}, "run_times": {"this_property": ["r²SCAN+rVV10 single point with band energies, 6 runs (10 atoms, 36 k-points): from 7 s (bands at 135 k-points) to 16 s (bands at 260 k-points) on 16 vCPUs (Intel Xeon), summing to 67 s.", "BoltzTraP2, band interpolation and Boltzmann transport (10 atoms, 4 bands, 676 irreducible k-points): 20 s on 4 vCPUs (AMD EPYC).", "Together these used 19 vCPU-minutes."]}}